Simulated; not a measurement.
{"formula": "YNi4Al8", "space_group": "I4/mmm", "property": "surface energy and work function", "of": {"face": "(1 0 0)", "terminations": ["Al, with Al at 0.57 Å and 4 Ni at 0.80 Å beneath it as cut", "YAl4, with Al at 1.33 Å beneath it as cut"]}, "method": {"name": "r²SCAN on a slab", "program": "dft", "known_error": "In our r²SCAN tests, work functions were 0.2 eV too low on average and up to 0.7 (37 faces of 16 crystals), and five elements' mean surface energies within 21% of measurement; compounds' are untested."}, "notes": ["The slab has no spin, so any moment that Ni would take up at the face is left out.", "The surface stress is rough: in our test on one face of a metal, it went from 0.8 to 1.9 N/m with the mesh and the thickness.", "The cut breaks 25.5 Al–Al (2.66 to 3.15 Å), 18.5 Ni–Al (2.49 to 2.61 Å), 9.3 Y–Ni (3.27 Å) and 7.0 Y–Al (2.94 to 3.16 Å) bonds per nm², for the two new faces together.", "The slab's two sides differ, so its energy and stress are their means, and any pair of numbers is in the order of the terminations.", "The slab is bare and stoichiometric. A learned potential (PET-OMat) chose its cut and starting positions, from which r²SCAN relaxed it, with its middle held. A reconstruction may have been missed, and no other thickness was tried."], "values": {"mean_surface_energy_J_per_m2": 1.59, "work_function_eV": [4.48, 4.12], "mean_tensile_surface_stress_averaged_over_directions_N_per_m": 2.5, "outer_atoms_move_out_from_slab_middle_A": [{"Al": -0.06}, {"Y": 0.07, "Al": 0.02}]}, "structure": {"cell": {"a": 8.539, "c": 5.051}, "sites": [["Y", "2a", 0, 0, 0], ["Ni", "8f", 0.25, 0.25, 0.25], ["Al", "8i", 0.3442, 0, 0], ["Al", "8j", 0.2774, 0.5, 0]], "relaxed_in": "r²SCAN", "starting_structure": "a calculated one from the Alexandria database", "slab": {"atoms": 39, "thickness_A": 12.8, "surface_cell": {"a": 5.05, "b": 8.54, "gamma": 90.0}}}, "ground_state": {"method": "r²SCAN", "program": "dft", "energy_above_hull_meV_per_atom": 6, "magnetic_order": "none"}, "run_times": {"this_property": ["The learned potential PET-OMat, first guess at the structure, which DFT may not use (13 atoms): 9 s on 4 vCPUs (AMD EPYC).", "The learned potential PET-OMat, screening and relaxations of candidate slabs, 3 runs (at most 112 atoms): from 48 s (1 face) to 3.6 min (12 faces) on 16 vCPUs (AMD EPYC), summing to 5.9 min.", "r²SCAN relaxation in a fixed cell, 6 runs (cell with vacuum): from 31 s (26 atoms, 64 k-points, 4 steps) to 4.0 min (78 atoms, 20 k-points, 5 steps) on 16 vCPUs (Intel Xeon), summing to 9.2 min.", "r²SCAN single point, 12 runs: from 13 s (13 atoms, 11×11×11 k-mesh) to 4.7 min (78 atoms, 42 k-points, cell with vacuum) on 16 vCPUs (Intel Xeon), summing to 20 min.", "Together these used 9.3 vCPU-hours.", "These runs were for 6 cuts of its faces together."]}}